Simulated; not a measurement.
{"formula": "B3N3H6Cl6", "space_group": "Pnma", "property": "effective masses", "method": {"name": "r²SCAN+rVV10 without spin–orbit coupling or phonons, as the bare bands' conductivity masses, averaged over each edge's carriers at 300 K", "program": "The DFT code and BoltzTraP2 26.3.1"}, "notes": ["A carrier's mass is the harmonic mean over directions.", "The distance to the next band is the least at one k-point, among the states within 0.1 eV of the edge.", "The remaining notes are on the crystal's structure and ground state.", "In a crystal of molecules, the gap in r²SCAN+rVV10 was typically 35 to 45% narrower than by G₀W₀ in our tests."], "caution": "Some of these results are doubtful; see the notes after them.", "values": {"electron_mass_mₑ": 0.96, "electron_masses_by_direction_mₑ": {"along b": 0.75, "along a": 0.99, "along c": 1.3}, "electron_density_of_states_mass_mₑ": 0.89, "effective_density_of_conduction_states_at_300_K_per_cm3": 2.1e+19, "conduction_bottom_at": "Γ", "distance_to_the_next_conduction_band_eV": 0.0, "hole_mass_mₑ": 7.5, "hole_masses_by_direction_mₑ": {"along c": 4.8, "along b": 5.8, "along a": 44}, "hole_density_of_states_mass_mₑ": 7.3, "effective_density_of_valence_states_at_300_K_per_cm3": 5e+20, "valence_top_at": "Γ", "distance_to_the_next_valence_band_eV": 0.0}, "structure": {"cell": {"a": 10.264, "b": 11.943, "c": 8.104}, "sites": [["B", "4c", 0.0394, 0.25, 0.2099], ["B", "8d", 0.1675, 0.1358, 0.9682], ["N", "4c", 0.2355, 0.25, 0.9234], ["N", "8d", 0.1136, 0.1434, 0.149], ["H", "4c", 0.2548, 0.25, 0.7996], ["H", "4c", 0.3266, 0.25, 0.9773], ["H", "8d", 0.055, 0.0747, 0.1671], ["H", "8d", 0.1907, 0.1302, 0.2274], ["Cl", "4c", 0.042, 0.25, 0.439], ["Cl", "4c", 0.3703, 0.25, 0.3665], ["Cl", "8d", 0.0354, 0.1059, 0.8212], ["Cl", "8d", 0.2077, 0.5239, 0.4669]], "relaxed_in": "r²SCAN+rVV10", "starting_structure": "a measured one from the Crystallography Open Database"}, "ground_state": {"method": "r²SCAN+rVV10", "program": "dft", "energy_above_hull_meV_per_atom": 16, "magnetic_order": "none"}, "notes_on_the_results": {"on_the_method": {"known_error": "We have no test on crystals of molecules or on bands as narrow as its holes', whose masses depend strongly on the functional, and whose real carriers often hop as small polarons."}}, "run_times": {"this_property": ["r²SCAN+rVV10 single point with band energies, 5 runs (72 atoms, 12 k-points): from 26 s (bands at 18 k-points) to 3.4 min (bands at 320 k-points) on 16 vCPUs, summing to 6.6 min.", "BoltzTraP2, band interpolation and Boltzmann transport (72 atoms, 20 bands, 202 irreducible k-points): 3 s on 4 vCPUs (AMD EPYC).", "Together these used 1.8 vCPU-hours."]}}